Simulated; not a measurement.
{"formula": "NiV2Se4", "space_group": "P-3m1", "property": "relaxed structure and formation energy", "method": {"name": "r²SCAN+rVV10", "program": "dft", "known_error": "On layered crystals in our tests, it missed measured formation enthalpies by 0.08 eV per atom and volumes by 1.9% on average. Its competing phases and elements may have used any of our builds. Put on one zero, their energies agreed within 0.13 meV per atom in nine of ten, but about one magnetic run in fifty ended in another state."}, "notes": ["The hull is built from a list of measured and predicted phases of these elements, in the same method. Most of those were relaxed by a learned potential and then loosely by DFT, which in a few left the potential's cell as it was.", "In our tests the cohesive energies of 22 transition metals missed by 0.4 eV per atom on average, and a compound carries its elements' errors in proportion.", "A label such as Se1 counts that element's sites, in the structure's order.", "The formation energy is relative to ferromagnetic fcc Ni, bcc V and trigonal Se.", "Its gap is called direct or indirect in the zone of the magnetic cell, which is twice as large as the crystal's primitive cell and folds its bands.", "r²SCAN's large moments can open a gap in a chalcogenide or pnictide of Fe, Co or Ni that is really a metal, as FeSe is, though a real gap may also be over twice as wide.", "r²SCAN+rVV10 can choose the wrong magnetic order, or give one to a crystal that really has none."], "caution": "Some of these results are doubtful; see the notes after them.", "values": {"formation_energy_eV_per_atom": -0.76, "energy_above_hull_meV_per_atom": 69, "cohesive_energy_eV_per_atom": 4.41, "band_gap_eV": 0.16, "gap_is_direct": false, "least_direct_gap_eV": 0.36, "density_g_per_cm3": 5.96, "volume_Å3_per_atom": 18.97, "magnetic_order": "antiferromagnetic", "kind_of_order_is_decided_in_this_method": false, "net_moment_μB_per_formula_unit": 0.0, "dimensions_of_bonding": 2, "is_polar": false, "nearest_neighbours_Å": {"V–Se": 2.49, "Ni–Se": 2.5}, "neighbours": {"Ni": "6 Se at 2.50 Å and 2 V at 3.00 Å [NiSe₆ octahedron]", "V": "6 Se (3 at 2.49 and 3 at 2.65 Å) and 1 Ni at 3.00 Å [VSe₆ octahedron, angles 86 to 93°]", "Se1": "3 Ni at 2.50 Å and 3 V at 2.65 Å", "Se2": "3 V at 2.49 Å"}, "shortest_distances_of_other_pairs_Å": {"Ni–Ni": 3.62, "V–V": 3.62}, "lowest_mixture_of_other_formulas": [{"formula": "V3Se4", "space_group": "C2/m", "share_of_atoms": 0.667, "formation_energy_eV_per_atom": -1.055, "structure_is_from": "the Materials Project"}, {"formula": "Ni3Se4", "space_group": "Fd-3m", "share_of_atoms": 0.333, "formation_energy_eV_per_atom": -0.378, "structure_is_from": "the Materials Project"}], "energy_above_that_mixture_meV_per_atom": 69}, "measured": ["Measured on V2NiSe4 (C2/m): volume 17.41 Å³/atom (diffraction)."], "structure": {"cell": {"a": 3.619, "c": 11.705}, "sites": [["Ni", "1a", 0, 0, 0], ["V", "2c", 0, 0, 0.256], ["Se", "2d", "1/3", "2/3", 0.1173], ["Se", "2d", "1/3", "2/3", 0.6291]], "relaxed_in": "r²SCAN+rVV10", "before_relaxation": {"source": "a calculated one from the Materials Project", "space_group": "C2/m", "cell": {"a": 6.183, "b": 3.585, "c": 11.91, "beta": 91.36}, "sites": [["Ni", "2a", 0, 0, 0], ["V", "4i", 0.0113, 0, 0.2477], ["Se", "4i", 0.3162, 0, 0.6326], ["Se", "4i", 0.3394, 0, 0.1158]]}}, "notes_on_the_results": {"notes": ["DFT reaches this structure both by itself and after a learned potential has taken the relaxation's first steps. No distortion of lower symmetry was looked for, except any that an order of spins or orbitals brings, so the crystal may be unstable against one.", "The crystal's relaxation began in space group C2/m with 7 atoms in the primitive cell, and ended within 0.03 Å of the higher symmetry of space group P-3m1.", "Through its 6 Se, Ni shares faces with 2 V, edges with 6 Ni, and corners with 12 V. Through its 6 Se, V shares a face with 1 Ni, edges with 6 V, and corners with 6 Ni.", "The strongest bonds, judged by their lengths, form layers, and the shortest contact between those is Se–Se at 3.67 Å.", "Another structure of this formula, a measured one (COD 4344328) in space group C2/m, lies 51 meV per atom below the crystal. That structure has a formation energy of −0.811 eV per atom and 18.4 Å³ per atom, and is listed with 7 atoms in its primitive cell. On its own mesh of k-points, that structure's gap is zero in r²SCAN+rVV10 (a full calculation may find another magnetic order, and a gap that differs by about 1 eV).", "The magnetic order is undecided, since the lowest states are too close to rank with confidence."]}, "run_times": {"relaxation_and_ground_state": ["The learned potential PET-OMat, first guess at the structure, which DFT may not use (7 atoms): 9 s on 4 vCPUs (AMD EPYC).", "r²SCAN+rVV10 single point, 8 runs (7 atoms): from 7 s (98 k-points, light settings) to 18 s (98 k-points, spin-polarised) on 4 vCPUs (AMD EPYC), summing to 95 s.", "r²SCAN+rVV10 single point, 9 runs (spin-polarised): from 6 s (14 atoms, 49 k-points, light settings) to 42 s (14 atoms, 144 k-points) on 16 vCPUs (AMD EPYC), summing to 1.9 min.", "r²SCAN+rVV10 relaxation (7 atoms, 363 k-points, spin-polarised, 12 steps): 4.5 min on 16 vCPUs (AMD EPYC).", "r²SCAN+rVV10 relaxation, 6 runs (spin-polarised): from 15 s (14 atoms, 64 k-points, 4 steps) to 23 s (14 atoms, 64 k-points, 7 steps) on 16 vCPUs (AMD EPYC), summing to 1.8 min.", "r²SCAN+rVV10 single point with band energies, 3 runs (14 atoms, 144 k-points, spin-polarised): from 62 s (bands at 139 k-points) to 68 s (bands at 30 k-points) on 16 vCPUs (AMD EPYC), summing to 3.2 min.", "Together these used 3.2 vCPU-hours."]}}